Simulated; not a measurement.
{"formula": "MnTiTeO6", "space_group": "P-31c", "property": "effective masses", "method": {"name": "r²SCAN+U without spin–orbit coupling or phonons, as the bare bands' conductivity masses, averaged over each edge's carriers at 300 K", "program": "The DFT code and BoltzTraP2 26.3.1"}, "notes": ["A carrier's mass is the harmonic mean over directions.", "The distance to the next band is the least at one k-point, among the states within 0.1 eV of the edge.", "The moments are held in their order, which a real crystal may have lost at 300 K. Another order, even of nearly the same energy, can halve or double a heavy mass.", "These masses can depend strongly on the U, and with the same U two codes differed by a quarter in one of our tests. Real carriers in such a crystal may hop as small polarons, which are left out.", "The remaining notes are on the crystal's structure and ground state.", "In our tests on oxides of divalent Mn or Ni, the gap in r²SCAN with a U was mostly too narrow, by up to 1.8 eV.", "r²SCAN+U can choose the wrong magnetic order, or give one to a crystal that really has none."], "caution": "Some of these results are doubtful; see the notes after them.", "values": {"electron_mass_mₑ": 1.2, "electron_masses_by_direction_mₑ": {"in the ab plane": 0.85, "along c": 5.8}, "electron_density_of_states_mass_mₑ": 1.5, "effective_density_of_conduction_states_at_300_K_per_cm3": 4.5e+19, "conduction_bottom_at": "Γ", "distance_to_the_next_conduction_band_of_its_spin_eV": 0.0, "hole_mass_mₑ": 5.4, "hole_masses_by_direction_mₑ": {"in the ab plane": 4.6, "along c": 7.8}, "hole_density_of_states_mass_mₑ": 9.5, "effective_density_of_valence_states_at_300_K_per_cm3": 7.4e+20, "valence_top_at": "L", "distance_to_the_next_valence_band_of_its_spin_eV": 0.1}, "structure": {"cell": {"a": 5.12, "c": 9.267}, "sites": [["Mn", "2b", 0, 0, 0], ["Ti", "2c", "1/3", "2/3", 0.25], ["Te", "2d", "2/3", "1/3", 0.25], ["O", "12i", 0.0064, 0.3643, 0.6366]], "relaxed_in": "r²SCAN+U (U = 1.7 eV on Mn and 1.4 eV on Ti)", "starting_structure": "a calculated one from the Alexandria database"}, "ground_state": {"method": "r²SCAN+U", "program": "dft", "energy_above_hull_meV_per_atom": 30, "magnetic_order": "antiferromagnetic"}, "notes_on_the_results": {"on_the_method": {"known_error": "We have no test on magnets or on bands as narrow as its holes', whose masses depend strongly on the functional and the U, and whose real carriers often hop as small polarons."}}, "run_times": {"this_property": ["r²SCAN+U single point with band energies, 5 runs (18 atoms, 256 k-points, spin-polarised): from 16 s (bands at 56 k-points) to 39 s (bands at 320 k-points) on 16 vCPUs (AMD EPYC), summing to 2.4 min.", "BoltzTraP2, band interpolation and Boltzmann transport (18 atoms, 8 bands, 361 irreducible k-points): 9 s on 4 vCPUs (Intel Xeon).", "Together these used 39 vCPU-minutes."]}}